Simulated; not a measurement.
{"formula": "Sn3Bi2", "space_group": "Immm", "property": "plasma frequency and Fermi velocity", "method": {"name": "r²SCAN+rVV10", "program": "The DFT code and BoltzTraP2 26.3.1", "known_error": "In our tests on 28 metals, its plasma frequencies missed the measured ones by 13% in the median and were mostly too high, most of all in the magnets Fe and FeSn, at 1.7 and 2.6 times the measured."}, "notes": ["BoltzTraP2 interpolated the bands from 2783 irreducible k-points. The sums over the Fermi surface are at 300 K, without spin–orbit coupling. The plasma frequency is Drude's, unscreened. All electrons are taken to have one mean free path λ, which isn't calculated. Correlations that make electrons heavier are left out."], "caution": "The crystal's structure or ground state is in some doubt; see the notes after the results.", "structure": {"cell": {"a": 4.103, "b": 8.358, "c": 8.597}, "sites": [["Sn", "2a", 0, 0, 0], ["Sn", "4h", 0, 0.219, 0.5], ["Bi", "4j", 0.5, 0, 0.2897]], "relaxed_in": "r²SCAN+rVV10", "starting_structure": "a calculated one from the Alexandria database"}, "values": {"plasma_frequency_eV": 7.08, "rms_fermi_velocity_1e5_m_per_s": 10.6, "resistivity_times_mean_free_path_1e-16_ohm_m2": 11.1, "lowest_plasma_frequency_eV": 5.68, "highest_plasma_frequency_eV": 8.29, "resistivity_times_mean_free_path_along_best_axis_1e-16_ohm_m2": 8.46, "resistivity_times_mean_free_path_along_worst_axis_1e-16_ohm_m2": 16.4}, "ground_state": {"method": "r²SCAN+rVV10", "program": "dft", "energy_above_hull_meV_per_atom": 144, "magnetic_order": "none"}, "notes_on_the_results": {"notes": ["The plasma frequency is 8.29 eV along a, 7.01 along c and 5.68 along b, with a root mean square of 7.08. On their own k-mesh, these sums have 0.50 states per eV and atom at the Fermi level.", "The resistivity times λ is 8.46 × 10⁻¹⁶ Ω m² along a, 11.1 along c and 16.4 along b, with a harmonic mean of 11.1.", "The remaining notes are on the crystal's structure and ground state.", "The crystal's relaxation moved far from the starting structure.", "The crystal's relaxation began in space group C2/m with 5 atoms in the primitive cell, and ended within 0.03 Å of the higher symmetry of space group Immm."]}, "run_times": {"this_property": ["r²SCAN+rVV10 single point with band energies, 7 runs (5 atoms, 320 k-points): from 6 s (bands at 152 k-points) to 41 s (bands at 1,009 k-points) on 16 vCPUs, summing to 2.2 min.", "BoltzTraP2, band interpolation and Boltzmann transport, 4 runs (5 atoms, 6 bands): from 7 s (390 irreducible k-points) to 46 s (2,783 irreducible k-points) on 4 vCPUs (AMD EPYC), summing to 74 s.", "Together these used 41 vCPU-minutes."]}}